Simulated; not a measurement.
{"formula": "VO", "space_group": "Pmmn", "property": "sound speeds, the Debye temperature, and rough estimates of the thermal conductivity", "method": {"name": "Christoffel's equation for sound, starting from the crystal as relaxed in r²SCAN+U (U = 1 eV on V)", "program": "dft", "run_in": "r²SCAN+U", "by_quantity": ["Debye temperature, longitudinal speed of sound, transverse speed of sound: r²SCAN+U, from the elastic constants"], "in_general": "The elastic constants, from strained cells in the ground state's own method, give the speeds and the Debye temperature. Cahill's model gives the conductivity of a glass, and Slack's formula a rough one for the crystal, with no scattering calculated and the anharmonicity guessed from Poisson's ratio. In our test on 51 measured crystals, with r²SCAN's elastic constants, Slack's was typically off by a factor of 2.6, either way. The ground state's own program gives the stresses. Our own scripts fit the elastic constants to them, and apply the published formulas.", "caveats": ["Real VO has many of both its V and its O sites empty. This is the ideal structure, with none empty."]}, "structure": {"origin_choice": 2, "cell": {"a": 3.149, "b": 4.299, "c": 2.958}, "sites": [["V", "2a", 0.25, 0.25, 0.2146], ["O", "2b", 0.25, 0.75, 0.2819]], "relaxed_in": "r²SCAN+U (U = 1 eV on V)", "starting_structure": "a calculated one from the Materials Project"}, "values": {"longitudinal_sound_speed_of_a_polycrystal_in_km/s": 7.59, "shear_sound_speed_of_a_polycrystal_in_km/s": 4.35, "Debye_mean_of_the_sound_speeds_in_km/s": 4.69, "highest_sound_speed_in_any_direction_in_km/s": 9.05, "lowest_sound_speed_in_any_direction_in_km/s": 3.33, "acoustic_impedance_of_a_polycrystal_in_MRayl": 42.1, "Debye_temperature_from_the_elastic_constants_in_K": 648, "least_lattice_thermal_conductivity_at_300_K_by_Cahill's_model_in_W/(m_K)": 1.47, "lattice_thermal_conductivity_at_300_K_by_Slack's_formula_in_W/(m_K)": 35.5}, "notes_on_the_results": {"notes": ["Sound, from the elastic constants by the DFT code's r²SCAN+U: in a polycrystal 7.59 km/s lengthwise and 4.35 in shear, from a bulk modulus of 180 GPa, a shear modulus of 105 GPa and a density of 5.55 g/cm³. Its acoustic impedance is 42.1 MRayl.", "The three waves' speeds in km/s are 8.24, 5.93 and 3.48 along a; 8.68, 3.48 and 3.33 along b; 7.21, 5.93 and 3.33 along c. Over all directions they range from 3.33 to 9.05.", "Debye temperature: 648 K, from a mean speed of 4.69 km/s, which is over the single crystal's directions and weights the slowest waves most.", "Cahill's model gives 1.47 W/(m K) at 300 K for the conductivity that its lattice would have as a glass, which is roughly the least that it could have.", "Slack's formula gives 35 W/(m K) at 300 K, for 4 atoms in the primitive cell and a Grüneisen parameter of 1.53, which is only guessed from Poisson's ratio, 0.26. No scattering of phonons was calculated."]}, "run_times": {"this_calculation": ["r²SCAN+U relaxation in a fixed cell for the elastic constants, 7 runs (8 atoms, 240 k-points, spin-polarised): from 6 s (1 step) to 43 s (4 steps) on 16 vCPUs, summing to 2.4 min."]}}